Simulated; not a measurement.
{"material": "amorphous AlN", "defect": "Ti in place of Al", "method": "These results are calculated by density functional theory, in the hybrid HSE06 unless a key names another functional. The film is modelled by 6 periodic cells, with no surface, which were chosen from 12 for a low energy and a wide gap. First the learned potential PET-MAD-S 1.6 quenched them from the melt at about 100 K/ps, with springs to keep hot anions from pairing. r²SCAN then aged each by keeping whichever of over 100 local disturbances lowered it, and r²SCAN+rVV10 relaxed it to zero stress. Plain r²SCAN then relaxed its atoms once more. Each site is a random Al atom of a cell. The film only relaxes about the defect, and isn't melted or annealed with it, so an impurity that was there during growth may be bonded otherwise. Our plane-wave PAW DFT code relaxed each charge at fixed volume and spin, first in r²SCAN (500 eV) from distorted starts and from the neighbouring charges' structures, and then in HSE06 (450 eV) from the best of those, at the k-point (¼, ¼, ¼), with Γ too for the band edges. Spin–orbit coupling and zero-point motion are left out. Charged cells have Kumagai and Oba's correction, and vertical levels that of Gake et al., both in our own code, with the film's dielectric constants from perturbation theory in r²SCAN, at Γ in one to three of its cells.", "known_error": "In our tests, mostly on vacancies, H and main-group guests in oxides and nitrides, a site's thermodynamic level in HSE06 moved by 0.05 eV in VASP at the same structures (root mean square), by 0.2 in a cell four times as large, and by 0.2 with 60% more starts, which moved a mean of six sites by 0.1. Most hardly moved, and a few by 1 eV or more. Those starts moved HSE06's vertical levels by 0.4 eV, and formation energies in both HSE06 and r²SCAN by 0.2, apart from two sites in Si₃N₄. Where we compared them, HSE06's gaps of such cells lay from about 1.5 eV under measured ones (SiO₂ and AlN) to about 1 over (Nb₂O₅), so whether a level near an edge is in a real film's gap isn't settled.", "check_against_measurements": "We found no measured level of an identified defect in an amorphous nitride. In HSE06, eleven vertical levels in amorphous oxides were 0.9 eV from measured absorption, photoemission and detrapping energies (root mean square), which misses our bar of 0.6, though an absorption also has the attraction that these leave out. The error in a change was 1.2 eV, against 2.1 for predicting none. HSE06's thermodynamic levels in two silicate glasses failed against redox potentials in melts: under 80% of pairs were in order, and changes were worse than predicting none. A melt compensates each charge and these cells don't, and the errors follow the defect's charge, by about 1 eV for each unit.", "definitions": "A level is the Fermi level at which two relaxed charges are equal in energy, whatever barrier lies between them. A vertical level keeps the atoms of its first charge, and has no attraction between electron and hole. Each method's edges are its own highest filled and lowest empty levels of the same cell with nothing added. They can be tail states, and they and the film's own traps can lie on the miscoordinated atoms that a fast quench leaves. U is the level at which a charge gains an electron less that at which it loses one. It is given only at sites where every carrier is on or beside the defect, and the spin on the Ti changes in both steps with no bond between anions made or broken, so its mean needn't be the difference of the mean levels. A carrier counts as spread if under about half of it lies in a sphere of 15 atoms' volume. So small a cell can't hold a shallow, hydrogen-like state. A state with no unpaired electron is spin-restricted. Each method has its own state of each charge, which is the lowest that it found, except that one with a spread carrier has to be 0.7 eV lower to count, and one with a carrier trapped elsewhere 0.5 eV. Charges that weren't tried can be lower, as the film itself can trap further carriers. A bond is any contact within 0.45 Å of the covalent radii's sum that no third atom bridges at over 80°. Formation energies have the Fermi level at the method's own valence edge, and exchange atoms with ω-Ti and fcc Al. They leave out what the glass itself gained, where undoing the defect shows a gain. If the Ti held all the change, its formal valence would be the charge plus 3.", "charges_tried": ["+1", "0", "−1"], "sites": 6, "levels": [{"charges": "+1/0", "above_valence_edge_in_hse06_ev": {"mean": 2.53, "standard_deviation": 0.34, "sites": 6}, "below_conduction_edge_in_hse06_ev": {"mean": 0.98, "standard_deviation": 0.29, "sites": 6}, "above_valence_edge_by_site_in_hse06_ev": [3.0, 2.66, 2.53, 2.53, 2.53, 1.95], "above_valence_edge_in_r2scan_ev": {"mean": 2.15, "standard_deviation": 0.3, "sites": 6}}, {"charges": "0/−1", "above_valence_edge_in_hse06_ev": {"mean": 3.25, "standard_deviation": 0.29, "sites": 6}, "below_conduction_edge_in_hse06_ev": {"mean": 0.26, "standard_deviation": 0.31, "sites": 6}, "above_valence_edge_by_site_in_hse06_ev": [3.01, 3.33, 3.36, 3.76, 3.04, 3.03], "above_valence_edge_where_all_carriers_are_on_or_beside_the_defect_in_hse06_ev": {"mean": 3.39, "standard_deviation": 0.51, "sites": 2}, "above_valence_edge_in_r2scan_ev": {"mean": 2.57, "standard_deviation": 0.31, "sites": 6}, "notes_on_hse06": ["At 4 of the 6 sites a carrier lies mainly on the film's atoms beyond the defect's first neighbours at charge −1, in a trap that the film has anyway or that the defect made.", "At 1 of the 6 sites it lies above the conduction edge, so charge −1 is at best metastable."]}], "vertical_levels": [{"from_charge": "+1", "to_charge": "0", "above_valence_edge_in_hse06_ev": {"mean": 3.46, "standard_deviation": 0.32, "sites": 5}, "below_conduction_edge_in_hse06_ev": {"mean": 0.08, "standard_deviation": 0.25, "sites": 5}, "above_valence_edge_by_site_in_hse06_ev": [3.94, 3.48, 3.45, 3.39, null, 3.04], "notes_on_hse06": ["At 2 of the 6 sites it lies within the conduction band.", "At 1 of the 6 sites there is no value, as a carrier lay away from the defect, the orbital nearest the gap wasn't the defect's, the changed state wasn't found on it, or a calculation failed. The mean leaves such sites out."]}, {"from_charge": "0", "to_charge": "+1", "above_valence_edge_in_hse06_ev": {"mean": 1.61, "standard_deviation": 0.41, "sites": 6}, "below_conduction_edge_in_hse06_ev": {"mean": 1.91, "standard_deviation": 0.37, "sites": 6}, "above_valence_edge_by_site_in_hse06_ev": [2.05, 1.83, 1.59, 1.64, 1.7, 0.84]}, {"from_charge": "0", "to_charge": "−1", "above_valence_edge_in_hse06_ev": {"mean": 3.75, "sites": 1}, "below_conduction_edge_in_hse06_ev": {"mean": -0.28, "sites": 1}, "above_valence_edge_by_site_in_hse06_ev": [null, null, null, null, null, 3.75], "notes_on_hse06": ["At 5 of the 6 sites there is no value, as a carrier lay away from the defect, the orbital nearest the gap wasn't the defect's, the changed state wasn't found on it, or a calculation failed. The mean leaves such sites out.", "At 1 of the 6 sites it lies within the conduction band."]}, {"from_charge": "−1", "to_charge": "0", "above_valence_edge_in_hse06_ev": {"mean": 2.56, "standard_deviation": 0.37, "sites": 2}, "below_conduction_edge_in_hse06_ev": {"mean": 0.98, "standard_deviation": 0.27, "sites": 2}, "above_valence_edge_by_site_in_hse06_ev": [null, null, null, 2.82, null, 2.3], "notes_on_hse06": ["At 4 of the 6 sites there is no value, as a carrier lay away from the defect, the orbital nearest the gap wasn't the defect's, the changed state wasn't found on it, or a calculation failed. The mean leaves such sites out."]}], "u_by_charge_in_hse06_ev": {"0": {"mean": 1.16, "standard_deviation": 0.1, "sites": 2}}, "states_in_hse06": [{"charge": "+1", "sites_where_it_is_the_lowest_of_the_charges_tried_somewhere_in_the_gap": 6, "sites_by_unpaired_electrons": {"0": 6}, "bonds_of_the_added_Ti": {"N": {"mean_number": 4.2, "mean_length_angstrom": 1.95}}, "formation_energy_in_r2scan_ev": {"mean": -1.2, "standard_deviation": 0.29, "sites": 6}}, {"charge": "0", "sites_by_where_its_carriers_lie": {"on or beside the defect": 6}, "sites_where_it_is_the_lowest_of_the_charges_tried_somewhere_in_the_gap": 6, "sites_by_unpaired_electrons": {"1": 6}, "sites_by_element_with_most_spin": {"Ti": 6}, "spin_on_the_added_Ti_where_the_state_has_unpaired_electrons": {"mean": 0.83, "standard_deviation": 0.06, "sites": 6}, "bonds_of_the_added_Ti": {"N": {"mean_number": 4.3, "mean_length_angstrom": 2.06}, "Al": {"mean_number": 0.2, "mean_length_angstrom": 2.59}}, "formation_energy_in_r2scan_ev": {"mean": 0.95, "standard_deviation": 0.38, "sites": 6}}, {"charge": "−1", "sites_by_where_its_carriers_lie": {"some trapped elsewhere in the film": 4, "on or beside the defect": 2}, "sites_where_it_is_the_lowest_of_the_charges_tried_somewhere_in_the_gap": 5, "sites_by_unpaired_electrons": {"0": 3, "2": 3}, "sites_by_element_with_most_spin": {"Ti": 3}, "the_guests_spin_and_bonds_are_of": "the 2 of these sites with no carrier elsewhere", "spin_on_the_added_Ti_where_the_state_has_unpaired_electrons": {"mean": 1.46, "standard_deviation": 0.14, "sites": 2}, "bonds_of_the_added_Ti": {"N": {"mean_number": 5.0, "mean_length_angstrom": 2.24}, "Al": {"mean_number": 0.5, "mean_length_angstrom": 2.88}}, "formation_energy_in_r2scan_ev": {"mean": 3.52, "standard_deviation": 0.45, "sites": 6}}], "film": {"cells": 6, "atoms_in_a_cell": {"Al": 54, "N": 54}, "atoms_of_all_its_cells_by_number_of_bonds_in_r2scan": {"Al": {"3": 6, "4": 301, "5": 17}, "N": {"3": 14, "4": 291, "5": 19}}, "density_in_r2scan_rvv10_g_per_cm3": 3.12, "static_dielectric_constant_in_r2scan": 9.81, "electronic_dielectric_constant_in_r2scan": 4.37, "gap_in_hse06_ev": 3.52, "gap_in_r2scan_ev": 2.77, "cells_found_to_trap_one_hole_stably_with_nothing_added_in_hse06": "6 of 6", "level_of_that_hole_above_valence_edge_in_hse06_ev": {"mean": 0.6, "standard_deviation": 0.09, "sites": 6}, "cells_found_to_trap_one_electron_stably_with_nothing_added_in_hse06": "5 of 6", "level_of_that_electron_above_valence_edge_in_hse06_ev": {"mean": 3.32, "standard_deviation": 0.23, "sites": 6}}, "run_times": ["a batch of r²SCAN relaxations in our DFT code, 67 runs (108 atoms): 9 to 719 s each on 16 vCPUs (AMD EPYC, Intel Xeon).", "a batch of r²SCAN single points in our DFT code, 6 runs (108 atoms): 7 to 10 s each on 16 vCPUs (AMD EPYC).", "a batch of HSE06 relaxations in our DFT code, 31 runs (108 atoms): 35 to 1,205 s each on 16 vCPUs (AMD EPYC).", "a batch of HSE06 single points in our DFT code, 12 runs (108 atoms): 16 to 543 s each on 16 vCPUs (AMD EPYC)."]}